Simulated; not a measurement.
{"formula": "Ba2BiScO5", "space_group": "Cmc2_1", "property": "band gap", "method": {"name": "HSE06, without phonons or spin–orbit coupling, but for the values that name the coupling", "program": "dft", "known_error": "In our tests on 56 compounds of Tl, Pb or Bi, HSE06 without spin–orbit coupling missed the measured gap by 0.5 eV on average, and was usually too wide."}, "notes": ["HSE06's band edges were sought on its k-mesh, at points where the ground state's bands lie at or near their edges, and where its own levels pointed to a narrower gap. So a place that symmetry doesn't fix is usually taken from those bands, and is only rough.", "The change that spin–orbit coupling makes to the gap is from HSE06 made self-consistent with it.", "In our tests on 16 gaps under 4 eV, HSE06 with the coupling was 0.2 eV narrower than measured on average, and it can be 1 eV narrower in an ionic crystal.", "Coordinates of k are in the reciprocal axes of the conventional cell."], "values": {"band_gap_eV": 3.07, "gap_type": "indirect", "valence_top_at": "zone-boundary point k = (0.5, 0.5, 0)", "conduction_bottom_at": "Γ", "least_direct_gap_eV": 3.41, "least_direct_gap_at": "near k = (0, 0.3, 0)", "band_gap_with_spin_orbit_eV": 2.79, "least_direct_gap_with_spin_orbit_eV": 3.11}, "structure": {"cell": {"a": 3.636, "b": 15.029, "c": 11.19}, "sites": [["Ba", "4a", 0, 0.1057, 0], ["Ba", "4a", 0, 0.1351, 0.3874], ["Bi", "4a", 0, 0.2118, 0.6801], ["Sc", "4a", 0, 0.4712, 0.2291], ["O", "4a", 0, 0.0655, 0.6557], ["O", "4a", 0, 0.286, 0.0397], ["O", "4a", 0, 0.3293, 0.3048], ["O", "4a", 0, 0.3995, 0.6796], ["O", "4a", 0, 0.4932, 0.8986]], "relaxed_in": "r²SCAN", "starting_structure": "a calculated one from the Alexandria database"}, "ground_state": {"method": "r²SCAN", "program": "dft", "energy_above_hull_meV_per_atom": 99, "band_gap_eV": 2.41, "band_gap_with_spin_orbit_eV": 2.14, "magnetic_order": "none"}, "run_times": {"this_property": ["HSE06 single point with band energies, 2 runs (18 atoms, bands at 4 k-points): 27 s (20 k-points) and 47 s (40 k-points) on 16 vCPUs (AMD EPYC).", "HSE06+SOC single point with band energies (18 atoms, 20 k-points, bands at 4 k-points): 2.3 min on 32 vCPUs (AMD EPYC).", "Together these used 93 vCPU-minutes."]}}